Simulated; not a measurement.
{"formula": "InAlS3", "space_group": "Cmc2_1", "property": "piezoelectric response", "method": {"name": "r²SCAN+rVV10, from the Berry phases and stresses of strained cells, the Born charges and the vibrations at Γ, at 0 K, with the response to a field in r²SCAN", "program": "dft", "known_error": "In our tests of r²SCAN on three crystals like wurtzite, d₃₃ was 2 to 20% from the measured one, and a soft crystal's coefficients, or those whose electrons' and atoms' parts largely cancel, can be much further off."}, "notes": ["The coefficients are the independent ones of one domain, in Voigt's notation, with x along a and y in the plane of a and b. e is for a held strain, and d for a free crystal. Both change sign in the inverted crystal.", "The remaining notes are on the crystal's structure and ground state.", "The gap in r²SCAN+rVV10 is typically 20 to 30% too narrow, by our tests."], "caution": "Some of these results are doubtful; see the notes after them.", "structure": {"cell": {"a": 3.763, "b": 19.274, "c": 6.139}, "sites": [["In", "4a", 0, 0.1665, 0], ["Al", "4a", 0, 0.3857, 0.0603], ["S", "4a", 0, 0.065, 0.7016], ["S", "4a", 0, 0.2808, 0.2391], ["S", "4a", 0, 0.3949, 0.6996]], "relaxed_in": "r²SCAN+rVV10", "starting_structure": "a calculated one from the Alexandria database"}, "values": {"largest_longitudinal_e_C_per_m2": 0.34, "largest_longitudinal_d_pC_per_N": null, "largest_shear_d_pC_per_N": null, "size_of_hydrostatic_d_pC_per_N": 0.9, "largest_longitudinal_g_mV_m_per_N": null, "largest_thickness_coupling_k2_percent": 0.9, "largest_shear_thickness_coupling_k2_percent": null, "largest_clamped_film_e31f_C_per_m2": 0.21, "largest_harvesting_figure_GPa": 0.47, "e_C_per_m2": {"e15": 0.1, "e24": 0.05, "e31": 0.01, "e32": 0.03, "e33": -0.34}, "d_pC_per_N": null, "elastic_constants_GPa": {"C11": 119, "C12": 20.7, "C13": 32.6, "C22": 39.4, "C23": 12.4, "C33": 126, "C44": 4.7, "C55": 31.2, "C66": 14.8}}, "ground_state": {"method": "r²SCAN+rVV10", "program": "dft", "energy_above_hull_meV_per_atom": 3, "magnetic_order": "none"}, "notes_on_the_results": {"notes": ["Strain coefficients, for a free crystal, as calculated but too unsure to count: d₁₅ = 3.1, d₂₄ = 10.9, d₃₁ = 0.6, d₃₂ = 1.5 and d₃₃ = −3.0 pC/N.", "The longitudinal e is largest in size along c, at −0.34 C/m². Of that, +0.36 comes from the electrons with the atoms held, and −0.70 from the atoms' shifts, to which the vibration at 134 cm⁻¹ (61% S, 26% In and 13% Al, by kinetic energy) gives −0.48.", "A plate's most nearly longitudinal thickness vibration has a coupling k² of up to 0.9%, with the plate's normal along c. Along it, the static permittivity with the cell held is 11.9, and the stiffness against stretching is 126 GPa. A shear thickness vibration's k² is too unsure to count as a result, since a small error in the forces would change it by more than a quarter.", "In a film that its substrate holds in the plane, the transverse coefficient e₃₁,f, which is the charge on its faces for a stretch in the plane, is up to 0.21 C/m² in size, with the film's normal along (x, y, z) = (0.87, 0.00, 0.48). With that normal, e₃₁,f is −0.21 C/m² for a stretch along (x, y, z) = (−0.48, 0.00, 0.87), against +0.01 for one across that. Of the −0.21, +0.28 comes from the electrons with the atoms held, and −0.49 from the atoms' shifts, to which the vibration at 409 cm⁻¹ (51% Al and 49% S, by kinetic energy) gives −0.31. The harvesting figure e₃₁,f²/ε is up to 0.47 GPa, with the normal along (x, y, z) = (0.00, 0.98, 0.19), where e₃₁,f is 0.17 C/m² in size and the film's relative permittivity is 6.8.", "The strain coefficients d are too unsure to count one by one, since together they would change by more than a quarter with C₁₁, C₂₂, … C₆₆ each 1 GPa stiffer and the vibrations stiffer by their likely error. Most of that change comes from the elastic constants. So stiffened, the largest longitudinal d would be 2.9 pC/N, a plate's largest voltage coefficient g would be 40.7 mV m/N and the largest shear coefficient would be 7.1 pC/N. The hydrostatic coefficient, which is the polarisation that an equal pressure on all sides gives, is less sensitive, and is 0.9 pC/N in size. For a field along the polar axis, in whichever sense gives the larger result, the least of the three principal strain coefficients is −1.5 pC/N.", "Those oversensitive figures came out as follows: the shear k² 0.9%, the largest longitudinal d 4.2 pC/N, a plate's largest g 60.8 mV m/N and the largest shear coefficient 10.9 pC/N."]}, "run_times": {"this_property": ["r²SCAN+rVV10 finite-difference Γ-point phonons with their ground state (10 atoms, 60 k-points): 45 s on 16 vCPUs (AMD EPYC).", "r²SCAN DFPT permittivity and Born charges with their ground state (10 atoms, 60 k-points, further k-points of its own for the field's response): 11 s on 16 vCPUs (AMD EPYC).", "r²SCAN+rVV10 single point with Berry-phase polarisation (10 atoms, 196 k-points): 21 s on 4 vCPUs (Intel Xeon).", "r²SCAN+rVV10 single point with Berry-phase polarisation, 6 runs (10 atoms, 196 k-points): 8 to 12 s each on 16 vCPUs (AMD EPYC), summing to 64 s.", "Together these used 33 vCPU-minutes."]}}